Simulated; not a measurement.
{"formula": "K2MoI4O14", "space_group": "C2/c", "property": "relaxed structure and formation energy", "method": {"name": "r²SCAN", "program": "our DFT code", "known_error": "On oxides and halides in our tests, it missed measured formation enthalpies by 0.07 eV per atom and volumes by 1% on average. Its competing phases and elements may have used any of our builds. Put on one zero, their energies agreed within 0.13 meV per atom in nine of ten, but about one magnetic run in fifty ended in another state."}, "notes": ["The values with spin–orbit coupling rest on a further run, with no atom moved. All the others leave it out. In our tests on six compounds, our DFT code and VASP differed by 0.01 eV per atom on average in the coupling's effect on the formation energy.", "The hull is built from a list of measured and predicted phases of these elements, in the same method. Most of those were relaxed by a learned potential and then loosely by DFT, which in a few left the potential's cell as it was.", "In our tests the cohesive energies of 22 transition metals missed by 0.4 eV per atom on average, and a compound carries its elements' errors in proportion.", "A label such as I1 counts that element's sites, in the structure's order.", "The formation energy is relative to bcc K, bcc Mo, solid I₂ and O₂ molecules.", "Our list of phases has no other structure of this formula, so none was compared.", "In a wide-gap oxide of Ti, V, Nb, Ta, Mo or W, the gap in r²SCAN is typically 0 to 15% below the measured edge of absorption, by our tests."], "structure": {"cell": {"a": 12.906, "b": 6.155, "c": 17.608, "beta": 102.06}, "sites": [["K", "8f", 0.1841, -0.0039, 0.4639], ["Mo", "4e", 0, 0.8903, 0.25], ["I", "8f", 0.036, 0.4266, 0.5913], ["I", "8f", 0.2142, 0.4756, 0.3207], ["O", "8f", 0.0196, 0.1851, 0.8592], ["O", "8f", 0.0548, 0.3299, 0.9981], ["O", "8f", 0.107, 0.0613, 0.26], ["O", "8f", 0.11, 0.3937, 0.7468], ["O", "8f", 0.1369, 0.391, 0.3905], ["O", "8f", 0.1531, 0.2835, 0.5796], ["O", "8f", 0.2232, 0.2097, 0.1294]], "relaxed_in": "r²SCAN", "before_relaxation": {"source": "a measured one from the Crystallography Open Database", "space_group": "C2/c", "cell": {"a": 12.959, "b": 6.079, "c": 17.748, "beta": 102.41}, "sites": [["K", "8f", 0.1851, 0.0004, 0.4633], ["Mo", "4e", 0, 0.8968, 0.25], ["I", "8f", 0.0345, 0.4129, 0.5909], ["I", "8f", 0.214, 0.4865, 0.3199], ["O", "8f", 0.0192, 0.1722, 0.8597], ["O", "8f", 0.0529, 0.3235, 0.9989], ["O", "8f", 0.1058, 0.0711, 0.2614], ["O", "8f", 0.1078, 0.3889, 0.7468], ["O", "8f", 0.141, 0.4062, 0.3909], ["O", "8f", 0.1534, 0.2763, 0.5805], ["O", "8f", 0.2215, 0.2273, 0.1354]]}}, "values": {"formation_energy_eV_per_atom": -0.976, "energy_above_hull_meV_per_atom": 0, "cohesive_energy_eV_per_atom": 3.46, "band_gap_eV": 3.45, "gap_is_direct": false, "least_direct_gap_eV": 3.51, "density_g_per_cm3": 4.4, "volume_Å3_per_atom": 16.28, "magnetic_order": "none", "formation_energy_with_spin_orbit_eV_per_atom": -0.963, "band_gap_with_spin_orbit_eV": 3.42, "least_direct_gap_with_spin_orbit_eV": 3.48, "dimensions_of_bonding": 3, "is_polar": false, "nearest_neighbours_Å": {"Mo–O": 1.72, "I–O": 1.79, "K–O": 2.74}, "neighbours": {"K": "8 O at 2.74 to 3.15 Å [2 more O at 3.45 to 3.54 Å]", "Mo": "6 O (2 at 1.72, 2 at 1.94 and 2 at 2.26 Å, the nearest two 104° apart) [MoO₆ octahedron, uneven bonds, angles 75 to 104°]", "I1": "4 O (3 at 1.80 to 1.94 and 1 at 2.27 Å)", "I2": "3 O (1 at 1.79, 1 at 1.81 and 1 at 1.85 Å) [IO₃ trigonal pyramid]", "O1": "1 I at 1.94 Å, 1 Mo at 1.94 Å (I–O–Mo 130°) and 1 K at 2.74 Å", "O2": "2 I at 1.85 and 2.27 Å (105° apart) and 1 K at 2.76 Å", "O3": "1 Mo at 1.72 Å", "O4": "1 I at 1.85 Å and 1 Mo at 2.26 Å (I–O–Mo 133°)", "O5": "1 I at 1.81 Å and 2 K at 2.76 and 3.15 Å", "O6 and O7": "1 I at 1.79 to 1.80 Å and 2 K at 2.74 to 3.12 Å"}, "shortest_distances_of_other_pairs_Å": {"K–K": 3.58}, "lowest_mixture_of_other_formulas": [{"formula": "KI3O8", "space_group": "Pnc2", "share_of_atoms": 0.571, "formation_energy_eV_per_atom": -0.562, "structure_is_by_analogy": true}, {"formula": "KMoO3(IO3)", "space_group": "P2_1/c", "share_of_atoms": 0.429, "formation_energy_eV_per_atom": -1.495, "structure_is_from": "the Materials Project"}], "energy_above_that_mixture_meV_per_atom": -14}, "measured": ["Measured at 293 K: a = 12.959 Å, b = 6.079 Å, c = 17.748 Å and β = 102.41° (Ok and Halasyamani, Inorganic Chemistry, 2005; COD 4308968). The relaxed volume is 0.2% larger. In the measured cell, the relaxed fractional coordinates put every atom within 0.16 Å of its measured place.", "Measured: volume 16.26 Å³/atom (293 K, diffraction)."], "notes_on_the_results": {"notes": ["DFT reaches this structure both by itself and after a learned potential has taken the relaxation's first steps. No distortion of lower symmetry was looked for, except any that an order of spins or orbitals brings, so the crystal may be unstable against one.", "Through its 6 O, Mo shares corners with 4 I. Through its 4 O, I1 shares an edge with 1 I, and a corner with 1 Mo. Through its 3 O, I2 shares a corner with 1 Mo. That count leaves out K.", "The relaxed crystal is itself among the listed phases, one from the Materials Project, and the Materials Project or the COD lists a sample in its space group.", "No moments survive from a start with parallel spins.", "The band gap is indirect, from the zone-boundary point k = (1, 0, 0) to a point near k = (0, 0.5, 0). The least direct gap lies at a point near k = (0, 0.57, 0). Here k is in the reciprocal axes of the conventional cell."]}, "run_times": {"relaxation_and_ground_state": ["The learned potential PET-MAD, first guess at the structure, which DFT may not use (42 atoms): 16 s on 4 vCPUs (AMD EPYC).", "Our DFT code, r²SCAN single point, 3 runs (42 atoms): from 14 s (15 k-points, spin-polarised) to 19 s (60 k-points) on 16 vCPUs (AMD EPYC), summing to 48 s.", "Our DFT code, r²SCAN single point (42 atoms, 12 k-points): 20 s on 4 vCPUs (AMD EPYC).", "Our DFT code, r²SCAN relaxation, 2 runs (42 atoms): 17 s (12 k-points, 8 steps) and 21 s (15 k-points, 9 steps) on 16 vCPUs (AMD EPYC).", "Our DFT code, r²SCAN single point with band energies, 3 runs (42 atoms, 15 k-points): from 15 s (bands at 15 k-points) to 28 s (bands at 47 k-points) on 16 vCPUs (AMD EPYC), summing to 63 s.", "Our DFT code, r²SCAN+SOC single point with band energies (42 atoms, 12 k-points, bands at 13 k-points): 34 s on 16 vCPUs (AMD EPYC).", "Together these used 51 vCPU-minutes."]}}